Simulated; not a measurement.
{"formula": "CsRb3Ag2As2", "space_group": "Pm", "property": "electric field gradients and quadrupole couplings", "method": {"name": "r²SCAN+rVV10", "program": "dft", "known_error": "In our tests on 74 crystals, 83 quadrupole couplings of various elements lay typically 10% from the measured ones, and within 25% four times in five, though small ones can be far off."}, "notes": ["The gradients are for atoms at rest. Vzz is the tensor's principal value of largest size. A coupling is the size of eQVzz/h, for the isotope's tabulated quadrupole moment Q (Stone, IAEA, INDC(NDS)-0833, 2021). A site's number counts its element's sites in the structure's order.", "The remaining notes are on the crystal's structure and ground state.", "The gap in r²SCAN+rVV10 is typically 20 to 30% too narrow, by our tests."], "caution": "Some of these results are doubtful; see the notes after them.", "values": {"sites": {"Cs": {"Vzz_1e21_V_per_m2": -7.24, "asymmetry": 0.16, "isotope": "133Cs", "quadrupole_coupling_size_MHz": 0.601, "highest_NQR_line_MHz": 0.128}, "Rb1": {"Vzz_1e21_V_per_m2": -2.96, "asymmetry": 0.21, "isotope": "87Rb", "quadrupole_coupling_size_MHz": 9.56, "highest_NQR_line_MHz": 4.81}, "Rb2": {"Vzz_1e21_V_per_m2": -3.34, "asymmetry": 0.18, "isotope": "87Rb", "quadrupole_coupling_size_MHz": 10.8, "highest_NQR_line_MHz": 5.42}, "Rb3": {"Vzz_1e21_V_per_m2": -2.39, "asymmetry": 0.2, "isotope": "87Rb", "quadrupole_coupling_size_MHz": 7.73, "highest_NQR_line_MHz": 3.89}, "Ag": {"Vzz_1e21_V_per_m2": -20.9, "asymmetry": 0.12}, "As1": {"Vzz_1e21_V_per_m2": -8.46, "asymmetry": 0.38, "Vzz_axis": "at 83° to its shortest bond (to Ag)", "isotope": "75As", "quadrupole_coupling_size_MHz": 63.6, "highest_NQR_line_MHz": 32.6}, "As2": {"Vzz_1e21_V_per_m2": 6.08, "asymmetry": 0.89, "Vzz_axis": "at 37° to its shortest bond (to Ag)", "isotope": "75As", "quadrupole_coupling_size_MHz": 45.7, "highest_NQR_line_MHz": 25.7}}}, "structure": {"cell": {"a": 6.518, "b": 6.178, "c": 6.8, "beta": 105.41}, "sites": [["Cs", "1a", 0, 0, 0], ["Rb", "1a", 0.3497, 0, 0.6659], ["Rb", "1b", 0.0752, 0.5, 0.3651], ["Rb", "1b", 0.7314, 0.5, 0.7003], ["Ag", "2c", 0.5421, 0.2505, 0.1853], ["As", "1a", 0.7801, 0, 0.4431], ["As", "1b", 0.3004, 0.5, 0.9299]], "relaxed_in": "r²SCAN+rVV10", "starting_structure": "a calculated one from the Open Quantum Materials Database"}, "ground_state": {"method": "r²SCAN+rVV10", "program": "dft", "energy_above_hull_meV_per_atom": 5, "magnetic_order": "none"}, "notes_on_the_results": {"notes": ["By Löwdin's projections, As1's p orbital along the axis of Vzz holds 1.56 electrons, and the two across it 1.43 each on average; As2's p orbital along the axis of Vzz holds 1.41 electrons, and the two across it 1.50 each on average. These counts move charge from anions to cations, so they compare only between sites with like neighbours, and to about 0.03 electron. In our tests an imbalance of under 0.2 electron followed the gradient poorly.", "Where the asymmetry is near 1, Vzz's sign and axis say little."]}, "run_times": {"this_property": ["r²SCAN+rVV10 single point with electric field gradients (8 atoms, 150 k-points): 49 s on 4 vCPUs (Intel Xeon).", "r²SCAN+rVV10 single point (8 atoms, 150 k-points): 34 s on 4 vCPUs (AMD EPYC).", "Together these used 5.5 vCPU-minutes."]}}